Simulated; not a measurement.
{"formula": "YbGaAl", "space_group": "P6_3/mmc", "property": "plasma frequency and Fermi velocity", "method": {"name": "r²SCAN", "program": "The DFT code and BoltzTraP2 26.3.1", "known_error": "In our tests on 28 metals, its plasma frequencies missed the measured ones by 13% in the median and were mostly too high, most of all in the magnets Fe and FeSn, at 1.7 and 2.6 times the measured."}, "notes": ["BoltzTraP2 interpolated the bands from 2254 irreducible k-points. The sums over the Fermi surface are at 300 K, without spin–orbit coupling. The plasma frequency is Drude's, unscreened. All electrons are taken to have one mean free path λ, which isn't calculated. Correlations that make electrons heavier are left out.", "The remaining notes are on the crystal's structure and ground state.", "A real form can lie above another if it is made at high pressure or temperature. DFT can also misrank two forms, as r²SCAN puts rutile above anatase, and hcp Co above bcc.", "r²SCAN binds trivalent Yb too weakly, by about 0.6 eV for each Yb atom beyond its usual error, and divalent YbCl₂ by 0.4, in our tests against measurement. It also puts Yb's filled 4f levels too high, which narrows the gap of a compound of divalent Yb or closes it."], "caution": "The crystal's structure or ground state is in some doubt; see the notes after the results.", "structure": {"cell": {"a": 4.439, "c": 7.16}, "sites": [["Yb", "2a", 0, 0, 0], ["Ga", "2c", "1/3", "2/3", 0.25], ["Al", "2d", "1/3", "2/3", 0.75]], "relaxed_in": "r²SCAN", "starting_structure": "a calculated one from the Materials Project"}, "values": {"plasma_frequency_eV": 3.83, "rms_fermi_velocity_1e5_m_per_s": 4.38, "resistivity_times_mean_free_path_1e-16_ohm_m2": 15.6, "lowest_plasma_frequency_eV": 3.45, "highest_plasma_frequency_eV": 4.0, "resistivity_times_mean_free_path_along_best_axis_1e-16_ohm_m2": 14.6, "resistivity_times_mean_free_path_along_worst_axis_1e-16_ohm_m2": 18.0}, "ground_state": {"method": "r²SCAN", "program": "dft", "energy_above_hull_meV_per_atom": 39, "magnetic_order": "none"}, "notes_on_the_results": {"notes": ["The plasma frequency is 4.00 eV in the ab plane and 3.45 along c, with a root mean square of 3.83. On their own k-mesh, these sums have 0.59 states per eV and atom at the Fermi level.", "The resistivity times λ is 14.6 × 10⁻¹⁶ Ω m² in the ab plane and 18.0 along c, with a harmonic mean of 15.6.", "The remaining notes are on the crystal's structure and ground state.", "Another structure of this formula, one built by analogy with a form of TmGaAl, in space group C2/m, lies 7 meV per atom below the crystal.", "Spin–orbit coupling takes the ground state's density of states at the Fermi level from 0.66 to 2.09 per eV per atom. So large a change may come from a sharp peak, and is then unreliable."]}, "run_times": {"this_property": ["r²SCAN single point with band energies, 2 runs (6 atoms, 486 k-points): 15 s (bands at 64 k-points) and 17 s (bands at 135 k-points) on 4 vCPUs (AMD EPYC).", "r²SCAN single point with band energies, 8 runs (6 atoms, 486 k-points): from 8 s (bands at 320 k-points) to 21 s (bands at 1,127 k-points) on 16 vCPUs (AMD EPYC), summing to 1.7 min.", "BoltzTraP2, band interpolation and Boltzmann transport, 5 runs (6 atoms, 17 bands): from 25 s (64 irreducible k-points) to 69 s (2,254 irreducible k-points) on 4 vCPUs (AMD EPYC), summing to 3.0 min.", "Together these used 42 vCPU-minutes."]}}